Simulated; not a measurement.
{"formula": "NiPd5", "space_group": "P-62m", "property": "magnetic ground state among collinear orders", "method": {"name": "r²SCAN", "program": "dft", "known_error": "On metals of V to Ni other than oxides and halides in our tests, it told rightly whether a magnet has a net moment or is an antiferromagnet in 82 of 96, made strong magnets' net moments 14% too large on average, and gave moments to 13 of 22 that have no magnetic order. Its competing phases and elements may have used any of our builds. Put on one zero, their energies agreed within 0.13 meV per atom in nine of ten, but about one magnetic run in fifty ended in another state."}, "notes": ["The moments are spins alone, and a site's is that within a sphere whose radius is about 0.4 of its atom's shortest bond.", "A label such as Pd1 counts that element's sites, in the structure's order.", "Moments that are too large can reverse the polarisation's sign, as they do in iron.", "In our tests r²SCAN made most magnetic metals' net moments too large, a few by over half. A weak moment can be several times too large, and even a large one may not be real."], "caution": "Some of these results are doubtful; see the notes after them.", "structure": {"cell": {"a": 4.714, "c": 4.518}, "sites": [["Ni", "1a", 0, 0, 0], ["Pd", "2c", "1/3", "2/3", 0], ["Pd", "3g", 0.3301, 0, 0.5]], "relaxed_in": "r²SCAN", "starting_structure": "a calculated one from the Alexandria database"}, "values": {"magnetic_order": "ferromagnetic", "kind_of_order_is_decided_in_this_method": true, "net_moment_μB_per_formula_unit": 2.66, "magnetisation_T": 0.36, "site_moments_μB": {"Ni": 1.26, "Pd1": 0.3, "Pd2": 0.31}, "spin_polarisation_at_fermi_level_percent": -67, "list_of_orders_from_another_structure_or_filling": [{"order": "parallel spins", "energy_meV_per_magnetic_atom": 0}, {"order": "spins opposed in none of the Ni–Ni pairs at 4.53 Å and 1/3 at 4.70 Å", "energy_meV_per_magnetic_atom": 5.9}, {"order": "spins opposed in none of the Ni–Ni pairs at 4.53 Å and 2/3 at 4.70 Å", "energy_meV_per_magnetic_atom": 27}, {"order": "spins opposed in all of the Ni–Ni pairs at 4.53 Å and 2/3 at 4.70 Å", "energy_meV_per_magnetic_atom": 36}]}, "ground_state": {"method": "r²SCAN", "program": "dft", "energy_above_hull_meV_per_atom": 52}, "notes_on_the_results": {"notes": ["By their coarse meshes of k-points, the list's energies can be several meV off.", "The runs in the list of orders had another structure, spin state or filling of the orbitals than the ground state, so their energies don't measure the coupling of its spins.", "The polarisation is averaged over about 0.1 eV, and is negative since it favours the minority spin.", "Another structure of this formula, one from Alexandria in space group P4/mmm, lies 48 meV per atom below the crystal.", "This is the lowest state found from seven collinear starts. The list's distances and energies, per Ni, are from rougher runs with fewer k-points, on the structure to which parallel spins first relaxed. With the two compared states relaxed and with the full k-points, the best other state of short period (spins opposed in none of the pairs at 4.53 Å and 2/3 at 4.70 Å) lies 64 meV per Ni higher. An order that turns over less often, as with two layers up and two down, or unevenly, as with one spin in four, lies closer to parallel spins, at +43 meV per Ni with the full k-points, but isn't counted as the best other state. The list leaves out further states, from +68 up.", "Parallel spins gain 47 meV per Ni by a distortion that changes the crystal's symmetry, to which an opposed order led.", "A distortion to a lower symmetry shifts atoms by up to 0.05 Å, which is averaged out in the structure that is given.", "Another order, which lay 27 meV per Ni above parallel spins in the rougher runs, has no final run on this state's structure. So their lead may be smaller."]}}